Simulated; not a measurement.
{"series": "Core levels of the products of the adsorption of aldehydes and ketones on β-Si₃N₄(0001) with 6.0 NH₂ and 6.0 NH per nm²", "what_changes": "the groups on the carbonyl", "about": "These values are gathered from the members' own records, and the series may have further members that aren't given here. A pair of members is compared in the methods that have both. The methods disagree on it if two put it in opposite orders, each by more than any stated margin, and it's otherwise too close to tell if one is within that margin. Signs are counted likewise. A percentage is null where the mean size is within the margin. Agreement between methods doesn't show that they're right.", "quantities": [{"quantity": "O 1s binding energy from the clean face's vacuum level, in eV", "methods_and_checks": ["Plane-wave PAW DFT in VASP 6.6.1, as the difference of total energies with and without a core hole, corrected on a surface for the hole's periodic images. Each functional takes the same structure, which r²SCAN+rVV10 in our DFT code relaxed, mostly from a learned potential's proposal. Each element's binding energies are tied to one measured line, so the functionals' agreement on their size shows little, and it's their changes between members that test them. The runs have a frozen core, and on our test molecules r²SCAN's 2p shifts of Al, Si, P and S were on average 6 to 7% larger than all-electron PySCF's, by up to 0.6 eV, and some metals' were off by as large a share or more. A small shift whose initial- and final-state parts nearly cancel can be off by a larger one. A member with unlike atoms of an element gives the sort that its note names. Unless the quantity names an element, that atom can be of another element from one member to the next, as the one that binds comes first. Outside metals each face has its own zero, its vacuum level, so a change of binding energy between faces includes that of their potentials, and spectra wouldn't show it as it stands. Members can differ in their site and coverage, and their own records have the known errors."], "members": [{"member": "HCHO", "note": "1s of O in CH2O, bonded to C, and to Si of the surface; its sort is unchecked against measurements", "r²SCAN": 535.57, "HSE06": 535.54, "PBEsol": 535.64}, {"member": "MeCHO", "note": "1s of O in C2H4O, bonded to C, and to Si of the surface; its sort is unchecked against measurements", "r²SCAN": 535.35, "HSE06": 535.31, "PBEsol": 535.42}, {"member": "butanal", "note": "1s of O in C4H8O, bonded to C, and to Si of the surface; its sort is unchecked against measurements", "r²SCAN": 535.82, "HSE06": 535.76, "PBEsol": 535.89}], "agreement": {"margin": 0.1, "all methods": {"on_each_member's_sign": {"agree": 3, "disagree": 0}, "on_each_pair's_order": {"agree": 3, "disagree": 0}}, "HSE06 against r²SCAN": {"on_each_member's_sign": {"agree": 3, "disagree": 0}, "on_each_pair's_order": {"agree": 3, "disagree": 0}, "mean_difference": -0.0433, "mean_absolute_difference_as_percent_of_the_mean_size": 0.0, "mean_absolute_difference_in_changes_between_members_as_percent_of_their_mean_size": 6.4}, "PBEsol against r²SCAN": {"on_each_member's_sign": {"agree": 3, "disagree": 0}, "on_each_pair's_order": {"agree": 3, "disagree": 0}, "mean_difference": 0.07, "mean_absolute_difference_as_percent_of_the_mean_size": 0.0, "mean_absolute_difference_in_changes_between_members_as_percent_of_their_mean_size": 0.0}}}, {"quantity": "shift of the named atom's line from the free molecule's, in eV", "methods_and_checks": ["Plane-wave PAW DFT in VASP 6.6.1, as the difference of total energies with and without a core hole, corrected on a surface for the hole's periodic images. Each functional takes the same structure, which r²SCAN+rVV10 in our DFT code relaxed, mostly from a learned potential's proposal. Each element's binding energies are tied to one measured line, so the functionals' agreement on their size shows little, and it's their changes between members that test them. The runs have a frozen core, and on our test molecules r²SCAN's 2p shifts of Al, Si, P and S were on average 6 to 7% larger than all-electron PySCF's, by up to 0.6 eV, and some metals' were off by as large a share or more. A small shift whose initial- and final-state parts nearly cancel can be off by a larger one. A member with unlike atoms of an element gives the sort that its note names. Unless the quantity names an element, that atom can be of another element from one member to the next, as the one that binds comes first. Outside metals each face has its own zero, its vacuum level, so a change of binding energy between faces includes that of their potentials, and spectra wouldn't show it as it stands. Members can differ in their site and coverage, and their own records have the known errors."], "members": [{"member": "HCHO", "note": "1s of O in CH2O, bonded to C, and to Si of the surface; counted from free HCHO's O bonded to C; its sort is unchecked against measurements", "r²SCAN": -3.87, "HSE06": -3.89, "PBEsol": -3.97}, {"member": "MeCHO", "note": "1s of O in C2H4O, bonded to C, and to Si of the surface; counted from free MeCHO's O bonded to C; its sort is unchecked against measurements", "r²SCAN": -3.1, "HSE06": -3.15, "PBEsol": -3.14}, {"member": "butanal", "note": "1s of O in C4H8O, bonded to C, and to Si of the surface; counted from free butanal's O bonded to C; its sort is unchecked against measurements", "r²SCAN": -2.38, "HSE06": -2.44, "PBEsol": -2.4}], "agreement": {"margin": 0.1, "all methods": {"on_each_member's_sign": {"agree": 3, "disagree": 0}, "on_each_pair's_order": {"agree": 3, "disagree": 0}}, "HSE06 against r²SCAN": {"on_each_member's_sign": {"agree": 3, "disagree": 0}, "on_each_pair's_order": {"agree": 3, "disagree": 0}, "mean_difference": -0.0433, "mean_absolute_difference_as_percent_of_the_mean_size": 1.4, "mean_absolute_difference_in_changes_between_members_as_percent_of_their_mean_size": 2.7}, "PBEsol against r²SCAN": {"on_each_member's_sign": {"agree": 3, "disagree": 0}, "on_each_pair's_order": {"agree": 3, "disagree": 0}, "mean_difference": -0.0533, "mean_absolute_difference_as_percent_of_the_mean_size": 1.7, "mean_absolute_difference_in_changes_between_members_as_percent_of_their_mean_size": 5.4}}}, {"quantity": "C 1s binding energy from the clean face's vacuum level, in eV", "methods_and_checks": ["Plane-wave PAW DFT in VASP 6.6.1, as the difference of total energies with and without a core hole, corrected on a surface for the hole's periodic images. Each functional takes the same structure, which r²SCAN+rVV10 in our DFT code relaxed, mostly from a learned potential's proposal. Each element's binding energies are tied to one measured line, so the functionals' agreement on their size shows little, and it's their changes between members that test them. The runs have a frozen core, and on our test molecules r²SCAN's 2p shifts of Al, Si, P and S were on average 6 to 7% larger than all-electron PySCF's, by up to 0.6 eV, and some metals' were off by as large a share or more. A small shift whose initial- and final-state parts nearly cancel can be off by a larger one. A member with unlike atoms of an element gives the sort that its note names. Unless the quantity names an element, that atom can be of another element from one member to the next, as the one that binds comes first. Outside metals each face has its own zero, its vacuum level, so a change of binding energy between faces includes that of their potentials, and spectra wouldn't show it as it stands. Members can differ in their site and coverage, and their own records have the known errors."], "members": [{"member": "HCHO", "note": "1s of C in CH2O, bonded to 2 H and O, and to N of the surface; its sort is unchecked against measurements", "r²SCAN": 291.4, "HSE06": 291.44, "PBEsol": 291.3}, {"member": "MeCHO", "note": "1s of C in C2H4O, bonded to H, O and C, and to N of the surface; its sort is unchecked against measurements", "r²SCAN": 291.12, "HSE06": 291.18, "PBEsol": 291.06}, {"member": "butanal", "note": "1s of C in C4H8O, bonded to H, O and C, and to N of the surface; its sort is unchecked against measurements", "r²SCAN": 291.46, "HSE06": 291.5, "PBEsol": 291.41}], "agreement": {"margin": 0.1, "all methods": {"on_each_member's_sign": {"agree": 3, "disagree": 0}, "on_each_pair's_order": {"agree": 2, "disagree": 0, "too_close_to_tell": 1}}, "HSE06 against r²SCAN": {"on_each_member's_sign": {"agree": 3, "disagree": 0}, "on_each_pair's_order": {"agree": 2, "disagree": 0, "too_close_to_tell": 1}, "mean_difference": 0.0467, "mean_absolute_difference_as_percent_of_the_mean_size": 0.0, "mean_absolute_difference_in_changes_between_members_as_percent_of_their_mean_size": 5.9}, "PBEsol against r²SCAN": {"on_each_member's_sign": {"agree": 3, "disagree": 0}, "on_each_pair's_order": {"agree": 2, "disagree": 0, "too_close_to_tell": 1}, "mean_difference": -0.07, "mean_absolute_difference_as_percent_of_the_mean_size": 0.0, "mean_absolute_difference_in_changes_between_members_as_percent_of_their_mean_size": 14.7}}}, {"quantity": "shift from the substrate's own line, of a surface atom that the species has changed, in eV", "methods_and_checks": ["Plane-wave PAW DFT in VASP 6.6.1, as the difference of total energies with and without a core hole, corrected on a surface for the hole's periodic images. Each functional takes the same structure, which r²SCAN+rVV10 in our DFT code relaxed, mostly from a learned potential's proposal. Each element's binding energies are tied to one measured line, so the functionals' agreement on their size shows little, and it's their changes between members that test them. The runs have a frozen core, and on our test molecules r²SCAN's 2p shifts of Al, Si, P and S were on average 6 to 7% larger than all-electron PySCF's, by up to 0.6 eV, and some metals' were off by as large a share or more. A small shift whose initial- and final-state parts nearly cancel can be off by a larger one. A member with unlike atoms of an element gives the sort that its note names. Unless the quantity names an element, that atom can be of another element from one member to the next, as the one that binds comes first. Outside metals each face has its own zero, its vacuum level, so a change of binding energy between faces includes that of their potentials, and spectra wouldn't show it as it stands. Members can differ in their site and coverage, and their own records have the known errors."], "members": [{"member": "HCHO", "note": "2p3/2 of surface Si bonded to 3 N, and to O of the species; its sort is unchecked against measurements", "r²SCAN": 0.34, "HSE06": 0.35, "PBEsol": 0.33}, {"member": "MeCHO", "note": "2p3/2 of surface Si bonded to 3 N, and to O of the species; its sort is unchecked against measurements", "r²SCAN": 0.32, "HSE06": 0.33, "PBEsol": 0.31}, {"member": "butanal", "note": "2p3/2 of surface Si bonded to 3 N, and to O of the species; its sort is unchecked against measurements", "r²SCAN": 0.4, "HSE06": 0.4, "PBEsol": 0.39}], "agreement": {"margin": 0.1, "all methods": {"on_each_member's_sign": {"agree": 3, "disagree": 0}, "on_each_pair's_order": {"agree": 0, "disagree": 0, "too_close_to_tell": 3}}, "HSE06 against r²SCAN": {"on_each_member's_sign": {"agree": 3, "disagree": 0}, "on_each_pair's_order": {"agree": 0, "disagree": 0, "too_close_to_tell": 3}, "mean_difference": 0.00667, "mean_absolute_difference_as_percent_of_the_mean_size": 1.9, "mean_absolute_difference_in_changes_between_members_as_percent_of_their_mean_size": null}, "PBEsol against r²SCAN": {"on_each_member's_sign": {"agree": 3, "disagree": 0}, "on_each_pair's_order": {"agree": 0, "disagree": 0, "too_close_to_tell": 3}, "mean_difference": -0.01, "mean_absolute_difference_as_percent_of_the_mean_size": 2.8, "mean_absolute_difference_in_changes_between_members_as_percent_of_their_mean_size": null}}}]}